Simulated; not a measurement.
{"formula": "Cs2V5O13", "space_group": "I4mm", "property": "surface energy and band edges", "of": {"face": "(1 1 0)", "termination": "O, with O at 0.49 Å, half a plane of Cs at 0.88 Å, V at 1.18 Å and 2 O at 2.17 Å beneath it as cut"}, "method": {"name": "r²SCAN+U (U = 1 eV on V) on a slab, with HSE06 for the band edges that are marked so", "program": "dft", "known_error": "Magnets with a gap are untested, and on ten faces of other crystals ionisation energies were on average 0.8 eV too low in r²SCAN and 0.4 eV off in HSE06, and up to 1.7 and 1.1 too low. No slab in those tests had a U."}, "notes": ["The slab was started in the crystal's magnetic order, and no other was tried at the face.", "The band edges are the crystal's own, and leave out the face's states in the gap.", "The moments are sizes, for each element's outermost atoms, however deep those lie. Each is within a sphere whose radius is about 0.4 of its atom's shortest bond, so a change in that bond at the face changes the value by that alone.", "The cut isn't flat, but goes round some atoms.", "The cut breaks 18.5 Cs–O (3.15 to 3.62 Å) and 3.1 V–O (1.94 Å) bonds per nm², for the two new faces together.", "In the slab's middle, the orbitals that have a U started from the crystal's own filling. Near its faces they went on from a thinner slab's, which had started from that too. The free atoms were slightly shaken. The outer ions' other fillings weren't searched, and one may lie lower.", "The slab is bare and stoichiometric. A learned potential (PET-OMat) chose its cut and starting positions, from which r²SCAN+U relaxed it, with its middle held. A reconstruction may have been missed.", "The remaining notes are on the crystal's structure and ground state.", "r²SCAN+U can choose the wrong magnetic order, or give one to a crystal that really has none.", "A U can give moments to a compound with one d electron that really has none, as it does the metal SrVO₃, and VO₂, whose ions really pair."], "caution": "Some of these results are doubtful; see the notes after them.", "values": {"surface_energy_J_per_m2": 0.52, "ionisation_energy_eV": 5.89, "electron_affinity_eV": 4.43, "ionisation_energy_hse06_eV": 6.7, "electron_affinity_hse06_eV": 4.11, "gap_at_face_eV": 1.29, "filled_surface_states_above_valence_top_eV": 0.17, "tensile_surface_stress_averaged_over_directions_N_per_m": 0.8, "outer_atoms_move_out_from_slab_middle_A": {"O": 0.03}, "moment_within_spheres_of_topmost_atoms_μB": {"V": 0.0}, "their_moment_within_spheres_in_the_crystal_μB": {"V": 0.03}}, "structure": {"cell": {"a": 7.812, "c": 11.732}, "sites": [["Cs", "4b", 0, 0.5, 0], ["V", "2a", 0, 0, 0.1046], ["V", "8c", 0.2228, 0.2228, 0.7512], ["O", "2a", 0, 0, 0.9687], ["O", "8c", 0.17, 0.17, 0.1477], ["O", "8c", 0.2147, 0.2147, 0.3745], ["O", "8d", 0.2666, 0, 0.7333]], "relaxed_in": "r²SCAN+U (U = 1 eV on V)", "starting_structure": "a calculated one from the Materials Project", "slab": {"atoms": 80, "thickness_A": 22.1, "surface_cell": {"a": 8.06, "b": 8.06, "gamma": 86.6}}}, "ground_state": {"method": "r²SCAN+U", "program": "dft", "energy_above_hull_meV_per_atom": 0, "magnetic_order": "antiferromagnetic"}, "notes_on_the_results": {"notes": ["Those differ slightly, which adds to the error of any difference between the runs, and can by itself fail a check.", "In HSE06 the crystal and the slab may have their open shells in different states, so its band edges are less sure."]}, "run_times": {"this_property": ["The learned potential PET-OMat, first guess at the structure, which DFT may not use (40 atoms): 9 s on 4 vCPUs (Intel Xeon).", "The learned potential PET-OMat, screening and relaxations of candidate slabs, 6 runs: from 2.3 min (at most 96 atoms, 1 face) to 14 min (at most 200 atoms, 7 faces) on 16 vCPUs, summing to 36 min.", "r²SCAN+U single point, with its SCF unconverged, 3 runs (120 atoms, spin-polarised, cell with vacuum): from 21 min (4 k-points) to 4.4 h (25 k-points) on 32 vCPUs (Intel Xeon), summing to 7.6 h.", "r²SCAN+U single point (120 atoms, 4 k-points, spin-polarised, cell with vacuum): 74 min on 32 vCPUs (Intel Xeon).", "r²SCAN+U single point, 16 runs (spin-polarised): from 20 s (40 atoms, 18 k-points) to 16 min (120 atoms, 6 k-points, cell with vacuum) on 16 vCPUs, summing to 70 min.", "r²SCAN+U single point, 2 runs (120 atoms, 25 k-points, spin-polarised, cell with vacuum): 29 to 44 min each on 32 vCPUs (Intel Xeon).", "r²SCAN+U single point (40 atoms, 3×3×3 k-mesh, spin-polarised): 31 s on 4 vCPUs (AMD EPYC 9R45).", "r²SCAN+U single point, out of memory (120 atoms, 25 k-points, spin-polarised, cell with vacuum): 25 s on 32 vCPUs (Intel Xeon).", "r²SCAN+U relaxation in a fixed cell, 6 runs (spin-polarised): from 1.9 min (40 atoms, 24 k-points, 6 steps) to 13 min (120 atoms, 6 k-points, cell with vacuum, 10 steps) on 16 vCPUs (Intel Xeon), summing to 38 min.", "r²SCAN+U relaxation in a fixed cell (40 atoms, 3×3×3 k-mesh, spin-polarised, 6 steps): 7 s on one H100 GPU.", "r²SCAN+U single point with band energies, 3 runs (spin-polarised): from 28 s (40 atoms, 16 k-points, bands at 1 k-point) to 6.3 min (120 atoms, 12 k-points, bands at 17 k-points, cell with vacuum) on 16 vCPUs, summing to 8.8 min.", "HSE06 single point with band energies (40 atoms, 16 k-points, bands at 3 k-points, spin-polarised): 2.9 min on 32 vCPUs (Intel Xeon).", "HSE06 single point (40 atoms, 4 k-points, spin-polarised, cell with vacuum): 34 min on 16 vCPUs (Intel Xeon).", "HSE06 single point, unfinished (80 atoms, 4 k-points, spin-polarised, cell with vacuum): 15 h on 32 vCPUs (Intel Xeon).", "Together these used 853 vCPU-hours and 7 s of an H100.", "These runs were for 6 cuts of its faces together."]}}